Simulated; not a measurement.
{"formula": "La3Al3Ge2", "space_group": "Cmcm", "property": "relaxed structure and formation energy", "method": {"name": "r²SCAN", "program": "dft", "known_error": "On alloys and other crystals with few anions or none in our tests, it missed measured formation enthalpies by 0.05 eV per atom and volumes by 1.5% on average. Its competing phases and elements may have used any of our builds. Put on one zero, their energies agreed within 0.13 meV per atom in nine of ten, but about one magnetic run in fifty ended in another state."}, "notes": ["A learned potential took the relaxation's first steps, and DFT finished it. No distortion of lower symmetry was looked for, except any that an order of spins or orbitals brings, so the crystal may be unstable against one.", "The hull is built from a list of measured and predicted phases of these elements, in the same method. Most of those were relaxed by a learned potential and then loosely by DFT, which in a few left the potential's cell as it was.", "The states at the Fermi level are averaged over about 0.1 eV.", "A label such as La1 counts that element's sites, in the structure's order.", "The formation energy is relative to double hcp La, fcc Al and diamond Ge.", "Our list of phases has no other structure of this formula, so none was compared."], "values": {"formation_energy_eV_per_atom": -0.689, "energy_above_hull_meV_per_atom": 68, "cohesive_energy_eV_per_atom": 4.48, "band_gap_eV": 0.0, "states_at_fermi_level_per_eV_per_atom": 0.57, "unenhanced_sommerfeld_coefficient_mJ_per_K2_per_mol_of_atoms": 1.34, "density_g_per_cm3": 5.23, "volume_Å3_per_atom": 25.5, "magnetic_order": "none", "dimensions_of_bonding": 3, "is_polar": false, "nearest_neighbours_Å": {"Al–Al": 2.48, "Al–Ge": 2.51, "La–Al": 3.13, "La–Ge": 3.17}, "neighbours": {"La1": "5 Al (2 at 3.13, 1 at 3.21 and 2 at 3.41 Å) and 4 Ge at 3.17 Å", "La2": "4 Ge (2 at 3.24, 1 at 3.45 and 1 at 3.52 Å) and 7 Al (2 at 3.34, 3 at 3.39 and 2 at 3.46 Å)", "Al1": "2 Ge at 2.69 Å (105° apart) and 7 La (1 at 3.21, 2 at 3.41 and 4 at 3.46 Å)", "Al2": "1 Al at 2.48 Å, 2 Ge at 2.51 Å and 6 La (1 at 3.13, 2 at 3.34 and 3 at 3.39 Å)", "Ge": "3 Al (2 at 2.51 and 1 at 2.69 Å) and 6 La at 3.17 to 3.52 Å"}, "lowest_mixture_of_other_formulas": [{"formula": "La3Al2Ge2", "space_group": "Immm", "share_of_atoms": 0.438, "formation_energy_eV_per_atom": -0.808, "structure_is_from": "our own calculations"}, {"formula": "LaAlGe", "space_group": "I4_1md", "share_of_atoms": 0.375, "formation_energy_eV_per_atom": -0.803, "structure_is_from": "the Materials Project"}, {"formula": "LaAl2", "space_group": "Fd-3m", "share_of_atoms": 0.188, "formation_energy_eV_per_atom": -0.541, "structure_is_from": "the Materials Project"}], "energy_above_that_mixture_meV_per_atom": 68}, "structure": {"cell": {"a": 4.206, "b": 11.803, "c": 16.437}, "sites": [["La", "4c", 0, 0.0551, 0.25], ["La", "8f", 0, 0.3492, 0.0898], ["Al", "4c", 0, 0.7828, 0.25], ["Al", "8f", 0, 0.0648, 0.0595], ["Ge", "8f", 0, 0.3556, 0.6203]], "relaxed_in": "r²SCAN", "before_relaxation": {"source": "a calculated one from the Alexandria database", "space_group": "Cmcm", "cell": {"a": 4.227, "b": 11.752, "c": 16.402}, "sites": [["La", "4c", 0, 0.0595, 0.25], ["La", "8f", 0, 0.3513, 0.0908], ["Al", "4c", 0, 0.7879, 0.25], ["Al", "8f", 0, 0.0672, 0.0585], ["Ge", "8f", 0, 0.3534, 0.6204]]}}, "notes_on_the_results": {"notes": ["No lower state came from starting with parallel or opposed spins."]}, "run_times": {"relaxation_and_ground_state": ["The learned potential PET-MAD, first guess at the structure, which DFT may not use (16 atoms): 11 s on 4 vCPUs (Intel Xeon).", "r²SCAN single point, 2 runs (16 atoms): 16 s (96 k-points, light settings) and 39 s (24 k-points, spin-polarised) on 4 vCPUs (AMD EPYC).", "r²SCAN single point, 9 runs: from 12 s (16 atoms, 96 k-points, spin-polarised, light settings) to 23 s (32 atoms, 48 k-points, spin-polarised, light settings) on 16 vCPUs (AMD EPYC), summing to 2.5 min.", "r²SCAN relaxation (16 atoms, 120 k-points, 7 steps): 19 s on 16 vCPUs (Intel Xeon).", "r²SCAN single point with band energies (16 atoms, 120 k-points, bands at 130 k-points): 18 s on 16 vCPUs (AMD EPYC).", "Together these used 55 vCPU-minutes."]}}